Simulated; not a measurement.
{"step": "Ti(NH2)CpCl3* → Ti(NH2)CpCl2* + Cl*", "abbreviations": {"Cp": "cyclopentadienyl, C5H5"}, "face": "TiN(100)", "about": "Part of a network of reactions for the thermal atomic layer deposition of TiN on itself. The slab was cut from the crystal at rev-vdW-DF2's lattice (a = 4.230 Å), and is 6.4 Å thick, with its lowest 50% of atoms held and N and Ti outermost. In rev-vdW-DF2 it had the lowest surface energy of 6 endings with the film's own formula, of 6 low-index faces that aren't polar, each in its smallest cell. In rev-vdW-DF2's tests of this slab with Cl, CO and an adatom, a finer k-mesh than the energies' moved an energy of adsorption by up to 0.03 eV (1.4%), a wider cell (where the site was the same) by 0.010 eV (0.5%), and more held layers by 0.12 eV (6.2%), where the percentages are of those energies' mean size. Its low work function can bring the program's warning of density in the vacuum, but 7.5 Å more vacuum moved the energies of NH₃, NH₂ and Br by under 0.001 eV (0.1% of their binding). Vibrations are taken on a rigid slab, so by the reduced mass the stretch of a bond to one of its N, other than H's, can be a quarter or more too low.", "method": "Plane-wave PAW DFT in our DFT code. rev-vdW-DF2 made the structures and vibrations, from starts that learned potentials proposed, and r²SCAN+rVV10, optB88-vdW and RPBE are single points on those structures. optB88-vdW is close kin to rev-vdW-DF2, so their agreement shows little, and RPBE has no dispersion, so it binds large fragments too weakly. A star marks what is adsorbed. Each fragment is alone in its cell on a clean face, where a film that grows is crowded and rough. Energies are electronic, with no zero-point energy unless they say so. The slab is Ti60N60, with its lowest 60 atoms held, in a cell of 1.34 nm² by 25 Å, with a dipole correction. Its k-mesh is 2×2 shifted for structures and 2×2 shifted for energies, which are extrapolated from a Gaussian smearing of 0.2 eV. Each energy had a search for lower electronic states. rev-vdW-DF2's also tested for a magnet, and the other methods have spin only where it found one. Wavenumbers are with the slab held still, so by the reduced mass the stretch of a bond to one of its atoms is too low, by up to about half where that atom is much the lighter. Reactants and products are each at their lowest found, and apart, from runs that aren't among those timed here. Atoms count as bonded within 1.22 times the sum of their covalent radii plus 0.1 Å, and hollows of different stacking aren't told apart.", "search": "The learned potential PET-MAD began 18 scans and 40 guesses with the bonds half made, and refined the lowest, which it also tried at 24 other places. Another learned potential climbed from 32 copies of the lowest tops. DFT tried 3 of the lowest paths, and a lower one may exist. Moves between sites and conformers are taken to be faster than the step. One calculator jumped between all these structures, which is the likely cause of any warning on its trajectory's energy.", "known_errors": ["Against 15 barriers of small molecules on Ru, Rh, Ir and NiAl, derived from measurements (three are those of functionals that match molecular beams, one of them RPBE), the mean absolute error was 0.41 eV (46% of the mean size) in rev-vdW-DF2, 0.50 (55%) in r²SCAN+rVV10, 0.35 (39%) in optB88-vdW and 0.16 (18%) in RPBE. On average rev-vdW-DF2 put the 7 from the gas 0.56 eV (77%) too low, the 5 splittings on the surface 0.29 eV (31%) too low and the 3 recombinations 0.28 eV (22%) too high. In rev-vdW-DF2, 29 differences between them of over 0.2 eV (0.87 on average) were 58% off, and 86% had the right sign. So rev-vdW-DF2 missed our pass mark (0.2 eV and 25%, with differences under 50% off and 85% right in sign). RPBE met it. Trends between faces are barely tested. No measured case had a halogen, a precursor or a large ligand, or was on Mo or a silicide.", "In all 26 whole reactions that were checked against tabulated enthalpies (of metal halides, carbonyls and RuO₄), all four methods put the way from the gaseous precursor to the film too far uphill, by a mean 1.6 to 1.9 eV a molecule (47% to 57% of the mean size). Their spread doesn't show this error, and how it's shared among the steps is unknown.", "A random 162 steps were searched again on PET-MAD alone, about three times as hard and from another seed. In rev-vdW-DF2 its top was over 0.1 eV lower (about 14% of a typical barrier) in 24, and that much higher in 11. Only 10 of the lower ones were converged saddles that lead to the products, and those were at most 0.5 eV lower.", "As a test of the program alone, VASP made r²SCAN+rVV10 single points on the same structures for 1099 steps of smaller fragments without spin. Its barriers differed from our DFT code's by a mean 0.004 eV (0.6% of their mean size), and by at most 0.03."], "outcome": "The top is a saddle that was converged on DFT's forces, with a negative curvature along its mode. DFT relaxations from its two sides gave the structures before and after it. Those could stop at 0.05 eV/Å, so either may be a shelf and no true minimum.", "top_above_the_reactants_eV": {"rev-vdW-DF2": 0.77, "r²SCAN+rVV10": 0.76, "optB88-vdW": 0.75, "RPBE": 0.65, "range": "0.12 eV, 16% of their mean size (0.02 eV without RPBE)"}, "reaction_energy_eV": {"rev-vdW-DF2": -0.13, "r²SCAN+rVV10": 0.04, "optB88-vdW": -0.09, "RPBE": 0.24, "range": "0.37 eV, 296% of their mean size (0.17 eV without RPBE)", "signs": "differ"}, "rates": {"about": "By transition-state theory, at kT/h over the highest in free energy of the top and the two sides, with no tunnelling, diffusion or count of equivalent paths. Where two fragments meet, a constant is per site, and is to be multiplied by both coverages. The adsorbate's atoms vibrate harmonically on a rigid slab, with imaginary modes and those under 50 cm⁻¹ raised to that, which understates the entropy of what is loosely bound.", "°C": [200, 300, 400], "forward": {"rev-vdW-DF2_zero_point_change_to_the_top_eV": -0.03, "rev-vdW-DF2_prefactor_over_the_top_at_300_°C_per_s": "1.8e+13", "log10_rate_constant_per_s": {"rev-vdW-DF2": [5.3, 6.7, 7.7], "r²SCAN+rVV10": [5.4, 6.8, 7.8], "optB88-vdW": [5.5, 6.9, 7.9], "RPBE": [6.7, 7.8, 8.7], "range": [1.4, 1.1, 1.0], "range_without_RPBE": [0.2, 0.2, 0.2]}}, "backward": {"rev-vdW-DF2_zero_point_change_to_the_top_eV": -0.03, "rev-vdW-DF2_prefactor_over_the_top_at_300_°C_per_s": "3.4e+13", "log10_rate_constant_per_s": {"rev-vdW-DF2": [4.3, 5.9, 7.1], "r²SCAN+rVV10": [6.2, 7.5, 8.4], "optB88-vdW": [4.8, 6.4, 7.5], "RPBE": [9.5, 10.3, 10.8], "range": [5.2, 4.4, 3.7], "range_without_RPBE": [1.9, 1.6, 1.3]}}}, "in_rev-vdW-DF2": {"apart": {"Ti(NH2)CpCl3*": "Cl to 1 Ti (×3); N to 1 Ti", "Ti(NH2)CpCl2*": "Ti to 1 N and 4 Ti; Cl to 1 Ti (×2); N to 1 Ti", "Cl*": "Cl to 1 Ti"}, "along_the_path": {"before": {"eV_against_the_top_on_the_structures_mesh": -0.77, "parting_Ti1–Cl12_Å": 2.47, "bonded": "Cl to 1 Ti (×3); N to 1 Ti"}, "top": {"eV_against_the_top_on_the_structures_mesh": 0.0, "parting_Ti1–Cl12_Å": 3.61, "bonded": "Cl to 2 Ti; Cl to 1 Ti (×2); N to 1 Ti"}, "after": {"eV_against_the_top_on_the_structures_mesh": -0.76, "parting_Ti1–Cl12_Å": 5.16, "bonded": "Ti to 1 N and 4 Ti; Cl to 1 Ti (×3); N to 1 Ti"}}, "at_the_top": {"bonds_to_the_slab_Å": {"Cl12–Ti(s)": [2.72, 2.96], "Cl13–Ti(s)": [2.52], "Cl14–Ti(s)": [2.57], "N15–Ti(s)": [2.17]}, "own_bonds_Å": {"Ti1–C2": 2.4, "Ti1–C4": 2.33, "C2–C4": 1.42, "Ti1–C6": 2.31, "C4–C6": 1.42, "Ti1–C8": 2.34, "C6–C8": 1.42, "Ti1–C10": 2.39, "C2–C10": 1.41, "C8–C10": 1.42, "Ti1–Cl13": 2.45, "Ti1–Cl14": 2.4, "Ti1–N15": 2.08}, "bader_charge_e": -1.29, "bader_charges_e": {"Ti1": 1.72, "C2": -0.11, "C4": -0.15, "C6": -0.14, "C8": -0.14, "C10": -0.12, "Cl12": -0.73, "Cl13": -0.69, "Cl14": -0.67, "N15": -1.24}, "work_function_eV": {"clean": 3.18, "with_it": 3.69}, "d_band_centre_of_the_bonded_atoms_when_clean_eV": 0.79, "moment_of_the_cell_μB": 0.87, "largest_move_of_a_slab_atom_Å": 0.15, "wavenumbers_cm-1": "68i 45 50 54 73 87 101 109 112 132 159 174 201 220 236 261 295 318 361 386 466 483 592 595 724 792 799 812 825 831 836 889 904 1007 1009 1053 1059 1128 1250 1358 1367 1426 1431 1456 3135 3140 3154 3154 3166 3299 3398", "structure_Å": "Ti1 0.00 0.00 3.12; C2 0.46 0.97 5.26; H3 1.11 1.83 5.33; C4 -0.94 1.01 5.00; H5 -1.54 1.90 4.85; C6 -1.40 -0.34 4.92; H7 -2.43 -0.63 4.71; C8 -0.29 -1.20 5.10; H9 -0.30 -2.28 5.07; C10 0.86 -0.38 5.32; H11 1.88 -0.74 5.44; Cl12 -3.40 0.96 2.37; Cl13 0.92 2.18 2.47; Cl14 2.06 -1.06 2.51; N15 -1.12 -1.46 2.16; H16 -2.11 -1.30 2.39; H17 -0.89 -2.40 2.51; Ti(s) -4.63 0.66 -0.04; Ti(s) -1.81 1.39 -0.09; Ti(s) 1.12 2.11 -0.04; Ti(s) 1.88 -0.81 -0.04; Ti(s) -1.03 -1.52 -0.01"}}, "notes": ["Whatever has over nine atoms other than H is in a wider cell than the rest. Each energy is taken against its own cell's clean slab."], "run_times": ["a search for a fragment's poses with the learned potential PET-MAD (137 atoms): 765 s on 16 vCPUs (Intel Xeon).", "a search for a step's saddles with the learned potential PET-MAD (137 atoms): 923 s on 16 vCPUs (AMD EPYC).", "rev-vdW-DF2 search for a saddle and its ends in our DFT code, with the learned potential PET-MAD choosing the steps (137 atoms): 3,467 s on 16 vCPUs (AMD EPYC).", "rev-vdW-DF2 relaxation of a slab in our DFT code (120 atoms): 53 s on 16 vCPUs (AMD EPYC).", "rev-vdW-DF2 single point on a slab in our DFT code, with a search for lower electronic states, 3 runs (120 to 137 atoms): 85 to 949 s each on 16 vCPUs (AMD EPYC, Intel Xeon).", "r²SCAN+rVV10 single point on a slab in our DFT code, with a search for lower electronic states, 2 runs (120 to 137 atoms): 297 to 724 s each on 16 vCPUs (AMD EPYC, Intel Xeon).", "optB88-vdW single point on a slab in our DFT code, with a search for lower electronic states, 2 runs (120 to 137 atoms): 63 to 500 s each on 16 vCPUs (AMD EPYC, Intel Xeon).", "RPBE single point on a slab in our DFT code, with a search for lower electronic states, 2 runs (120 to 137 atoms): 45 to 454 s each on 16 vCPUs (Intel Xeon).", "searches for saddles and their ends with a learned potential, and not DFT (137 atoms): 26 s on one shared H100.", "rev-vdW-DF2 force constants of an adsorbate by finite differences in our DFT code, 3 runs (137 atoms): 1,159 to 2,620 s each on 16 vCPUs (AMD EPYC, Intel Xeon)."]}